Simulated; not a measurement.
{"formula": "MgNb2Rh2", "space_group": "P4/mbm", "property": "plasma frequency and Fermi velocity", "method": {"name": "r²SCAN", "program": "The DFT code and BoltzTraP2 26.3.1", "known_error": "In our tests on 28 metals, its plasma frequencies missed the measured ones by 13% in the median and were mostly too high, most of all in the magnets Fe and FeSn, at 1.7 and 2.6 times the measured."}, "notes": ["BoltzTraP2 interpolated the bands from 315 irreducible k-points. The sums over the Fermi surface are at 300 K, without spin–orbit coupling. The plasma frequency is Drude's, unscreened. All electrons are taken to have one mean free path λ, which isn't calculated. Correlations that make electrons heavier are left out."], "structure": {"cell": {"a": 7.602, "c": 2.941}, "sites": [["Mg", "2a", 0, 0, 0], ["Nb", "4h", 0.1645, 0.6645, 0.5], ["Rh", "4g", 0.3696, 0.8696, 0]], "relaxed_in": "r²SCAN", "starting_structure": "a calculated one from the Alexandria database"}, "values": {"plasma_frequency_eV": 3.58, "rms_fermi_velocity_1e5_m_per_s": 3.55, "resistivity_times_mean_free_path_1e-16_ohm_m2": 14.7, "lowest_plasma_frequency_eV": 3.06, "highest_plasma_frequency_eV": 4.44, "resistivity_times_mean_free_path_along_best_axis_1e-16_ohm_m2": 9.6, "resistivity_times_mean_free_path_along_worst_axis_1e-16_ohm_m2": 20.1}, "ground_state": {"method": "r²SCAN", "program": "dft", "energy_above_hull_meV_per_atom": 143, "magnetic_order": "none"}, "notes_on_the_results": {"notes": ["The plasma frequency is 3.06 eV in the ab plane and 4.44 along c, with a root mean square of 3.58. On their own k-mesh, these sums have 0.66 states per eV and atom at the Fermi level.", "The resistivity times λ is 20.1 × 10⁻¹⁶ Ω m² in the ab plane and 9.60 along c, with a harmonic mean of 14.7."]}, "run_times": {"this_property": ["r²SCAN single point with band energies (10 atoms, 252 k-points, bands at 60 k-points): 23 s on 4 vCPUs (Intel Xeon).", "r²SCAN single point with band energies, 4 runs (10 atoms, 252 k-points): from 12 s (bands at 138 k-points) to 19 s (bands at 320 k-points) on 16 vCPUs (Intel Xeon), summing to 59 s.", "BoltzTraP2, band interpolation and Boltzmann transport, 3 runs (10 atoms, 10 bands): from 3 s (138 irreducible k-points) to 5 s (315 irreducible k-points) on 4 vCPUs (AMD EPYC), summing to 12 s.", "Together these used 18 vCPU-minutes."]}}